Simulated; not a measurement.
{"formula": "Sr3CoO5", "space_group": "I4/mcm", "property": "relaxed structure and formation energy", "method": {"name": "r²SCAN+U (U = 2.3 eV on Co)", "program": "dft", "known_error": "On oxides and halides with a U in our tests, it missed measured formation enthalpies by 0.03 eV per atom and volumes by 1% on average. Its competing phases and elements may have used any of our builds. Put on one zero, their energies agreed within 0.13 meV per atom in nine of ten, but about one magnetic run in fifty ended in another state."}, "notes": ["The hull is built from a list of measured and predicted phases of these elements, in the same method. Most of those were relaxed by a learned potential and then loosely by DFT, which in a few left the potential's cell as it was.", "The energies of the metals with a U, and of O₂, F₂ and Cl₂, each have a shift that is fitted to measured formation enthalpies.", "A label such as Sr1 counts that element's sites, in the structure's order.", "The formation energy is relative to fcc Sr (ferromagnetic in r²SCAN, unlike the real metal; the moments lower that metal by about 8 meV per Sr atom), Co's fitted energy and O₂'s fitted energy.", "Our list of phases has no other structure of this formula, so none was compared.", "Its gap is called direct or indirect in the zone of the magnetic cell, which is twice as large as the crystal's primitive cell and folds its bands.", "In our tests on oxides, the gap in r²SCAN with a U missed measured ones by 0.5 eV on average, and was about as often too wide as too narrow.", "r²SCAN+U can choose the wrong magnetic order, or give one to a crystal that really has none."], "caution": "Some of these results are doubtful; see the notes after them.", "structure": {"cell": {"a": 6.858, "c": 11.219}, "sites": [["Sr", "4a", 0, 0, 0.25], ["Sr", "8h", 0.1745, 0.6745, 0], ["Co", "4b", 0, 0.5, 0.25], ["O", "4c", 0, 0, 0], ["O", "16l", 0.1441, 0.6441, 0.3486]], "relaxed_in": "r²SCAN+U (U = 2.3 eV on Co)", "before_relaxation": {"source": "a guess, made by putting other elements into a known structure and scaling its cell", "space_group": "I4/mcm", "cell": {"a": 6.94, "c": 11.021}, "sites": [["Sr", "4a", 0, 0, 0.25], ["Sr", "8h", 0.1761, 0.6761, 0], ["Co", "4b", 0, 0.5, 0.25], ["O", "4c", 0, 0, 0], ["O", "16l", 0.1368, 0.6368, 0.3437]]}}, "values": {"formation_energy_eV_per_atom": -2.432, "energy_above_hull_meV_per_atom": 19, "band_gap_eV": 0.96, "gap_is_direct": true, "least_direct_gap_eV": 0.96, "density_g_per_cm3": 5.06, "volume_Å3_per_atom": 14.66, "magnetic_order": "antiferromagnetic", "kind_of_order_is_decided_in_this_method": true, "net_moment_μB_per_formula_unit": 0.0, "dimensions_of_bonding": 3, "is_polar": false, "nearest_neighbours_Å": {"Co–O": 1.78, "Sr–O": 2.45}, "neighbours": {"Sr1": "10 O (2 at 2.80 and 8 at 2.86 Å)", "Sr2": "8 O (2 at 2.45, 2 at 2.53 and 4 at 2.78 Å)", "Co": "4 O at 1.78 Å [CoO₄ tetrahedron, angles 103 to 113°]", "O1": "6 Sr (4 at 2.53 and 2 at 2.80 Å)", "O2": "1 Co at 1.78 Å and 5 Sr (1 at 2.45, 2 at 2.78 and 2 at 2.86 Å)"}, "shortest_distances_of_other_pairs_Å": {"Sr–Co": 3.28, "Sr–Sr": 3.38}, "lowest_mixture_of_other_formulas": [{"formula": "Sr6Co5O15", "space_group": "R3", "share_of_atoms": 0.578, "formation_energy_eV_per_atom": -2.112, "structure_is_from": "the Materials Project"}, {"formula": "SrO", "space_group": "Fm-3m", "share_of_atoms": 0.356, "formation_energy_eV_per_atom": -3.05, "structure_is_from": "the Materials Project"}, {"formula": "SrO2", "space_group": "C2/c", "share_of_atoms": 0.067, "formation_energy_eV_per_atom": -2.196, "structure_is_from": "OQMD"}], "energy_above_that_mixture_meV_per_atom": 19}, "notes_on_the_results": {"notes": ["A learned potential took the relaxation's first steps, and DFT finished it. Its relaxation looked for no distortion of lower symmetry, except any that an order of spins or orbitals brings. A separate calculation of its harmonic phonons, in the same method, gave an imaginary mode. That may mean that the crystal would distort at 0 K, but in a metal or a magnet it can also be only an error of that calculation. These values are for the structure as given.", "Through its 10 O, Sr1 shares faces with 8 Sr, edges with 4 Sr and 4 Co, and corners with 10 Sr. Through its 8 O, Sr2 shares faces with 9 Sr, edges with 2 Co, and corners with 6 Sr and 2 Co. Through its 4 O, Co shares edges with 8 Sr, and corners with 4 Sr.", "The SrO₂ in the mixture lies 9 meV per atom below a measured form, which is in space group I4/mmm (COD 1010114).", "Occupations of the d shells' natural orbitals, out of 1 for each spin, with U = 2.3 eV on Co: Co, majority 1.00 × 2, 0.99 × 3 and minority 0.44 × 2, 0.41, 0.37, 0.31."]}, "run_times": {"relaxation_and_ground_state": ["The learned potential PET-OMat, first guess at the structure, which DFT may not use (18 atoms): 9 s on 4 vCPUs (Intel Xeon).", "r²SCAN+U single point, 9 runs (18 atoms): from 11 s (75 k-points, light settings) to 31 s (144 k-points, spin-polarised) on 4 vCPUs (AMD EPYC), summing to 2.9 min.", "r²SCAN+U single point, 7 runs (spin-polarised): from 11 s (36 atoms, 36 k-points, light settings) to 28 s (36 atoms, 64 k-points, light settings) on 16 vCPUs (AMD EPYC), summing to 1.9 min.", "r²SCAN+U relaxation (18 atoms, 75 k-points, spin-polarised, 5 steps): 13 s on 16 vCPUs (AMD EPYC).", "r²SCAN+U single point with band energies, 2 runs (36 atoms, 72 k-points, spin-polarised): 27 s (bands at 24 k-points) and 56 s (bands at 45 k-points) on 16 vCPUs (AMD EPYC).", "Together these used 69 vCPU-minutes."]}}